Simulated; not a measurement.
{"formula": "MgPt2Au8", "space_group": "C2/m", "property": "optical response and colour of a metal", "method": {"name": "r²SCAN", "program": "dft", "known_error": "In our tests on 21 metals, its reflectance near 633 nm missed the measured one by 4 percentage points in the median, but by 19 to 28 in copper, TiN and AuAl₂, and in an earlier test by 38 in VN."}, "notes": ["The spectrum is that of independent particles, without local fields or spin–orbit coupling. The free electrons' damping isn't calculated, but taken as 0.1 eV. The transitions between bands are smeared by 0.1 eV, and their lifetimes, which would smooth peaks and dips, are left out.", "A reflectance is a flat surface's at normal incidence, and the colour is that of its mirror reflection in daylight. They and ε are means over polarisations. The film is free-standing and has that mean ε, and the sunlight is AM1.5G. The sphere is far smaller than the wavelength, and a value for a range is a mean over photon energy.", "r²SCAN puts the filled d bands of Au too high, so any transitions from them begin too low, in a true metal by some tenths of an eV.", "The lowest plasmon is taken as the first energy at which ε₁ rises through zero with an ε₂ under 2, or under 5 if that zero is sharp."], "values": {"unscreened_plasma_energy_of_free_electrons_eV": 6.09, "least_unscreened_plasma_energy_over_polarisations_eV": 5.93, "polarisation_of_plasmon_and_onset": "none, as they are those of the mean ε", "lowest_plasmon_eV": null, "interband_onset_eV": null, "reflectance_percent": {"450 nm": 53, "550 nm": 59, "633 nm": 63, "650 nm": 63}, "permittivity_at_633_nm": {"ε1": -8.4, "ε2": 15}, "interband_ε2": {"0.5 eV": 87, "0.75 eV": 35, "1 eV": 20, "1.25 eV": 17, "1.5 eV": 17, "2 eV": 14, "3 eV": 9.1, "5 eV": 5.5}, "plasmonic_quality_−ε1/ε2_at_633_nm": 0.55, "colour_CIELAB": {"L*": 82, "a*": 0, "b*": 6, "C*": 6}, "sunlight_absorbed_by_an_opaque_piece_percent": 31, "daylight_through_a_10_nm_film_percent": 30, "width_of_hyperbolic_range_eV": 0.0, "absorption_of_a_small_sphere_in_water_um2_per_um3": {"400 to 700 nm": 22, "700 to 1350 nm": 4.8}, "mean_interband_ε2_from_800_to_2500_nm": 29}, "structure": {"cell": {"a": 14.66, "b": 4.106, "c": 6.399, "beta": 104.72}, "sites": [["Mg", "2a", 0, 0, 0], ["Pt", "4i", 0.2734, 0, 0.3689], ["Au", "4i", 0.0919, 0, 0.4513], ["Au", "4i", 0.1823, 0, 0.9115], ["Au", "4i", 0.3643, 0, 0.8155], ["Au", "4i", 0.4524, 0, 0.2677]], "relaxed_in": "r²SCAN", "starting_structure": "a calculated one from the Alexandria database"}, "ground_state": {"method": "r²SCAN", "program": "dft", "energy_above_hull_meV_per_atom": 68, "magnetic_order": "none"}, "notes_on_the_results": {"notes": ["The free electrons' plasma energy is 6.09 eV (6.2 nearly perpendicular to the bc plane, 6.1 at 3° from c and 5.9 along b). The mean ε₁ first rises through zero at 5.78 eV, but with an ε₂ of 4.8 that is too damped to count as a plasmon. With such a loss a zero counts only if its width is under a fifth of its energy, and this one's width is more than that energy. The mean ε has no plasmon up to 24 eV.", "The mean ε₂ of the transitions between bands is already over 1 at 0.3 eV, the lowest energy that is looked at, so no onset is given.", "At 633 nm, depending on the polarisation, the reflectance runs from 61 to 65%, a contrast of 4 points.", "The absorption of a small sphere of it in water has no strong, clear peak between 0.5 and 5 eV, but rises to 74 μm² per μm³ by 5 eV. The sphere's plasmon needs ε₁ near −3.5 and a small ε₂.", "From 5.68 eV to 5.97 eV, ε₁ is negative for one polarisation and positive for another. But to count as hyperbolic it has to be larger in size than ε₂ in both, and no such range is 0.05 eV wide. Within that stretch it comes nearest at 5.81 eV, where ε is −0.15 + 4.8i at 32° from a and 0.15 + 4.7i along b."]}, "run_times": {"this_property": ["r²SCAN single point with independent-particle optics (11 atoms, 360 k-points, 180-point k-mesh for the optics, 167 bands, k·p interpolation between the k-points): 53 s on 16 vCPUs (AMD EPYC)."]}}